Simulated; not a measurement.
{"formula": "SnSi2O6", "space_group": "C2/c", "property": "Seebeck coefficient against doping and temperature", "of": {"carriers": "holes"}, "method": {"name": "Boltzmann equation at a constant relaxation time, on HSE06's bands with spin–orbit coupling, as our own script fitted them to its levels and r²SCAN's", "program": "The DFT code and BoltzTraP2 26.3.1", "known_error": "In our only tests with gaps over 1 eV in r²SCAN, on three oxides and TiCoSb, whose gaps reach 2.2 eV, it fell short of all 14 measured coefficients, typically by a third."}, "notes": ["BoltzTraP2 interpolated the bands from 194 k-points that symmetry leaves distinct, and misses further points near the edges by about 1 meV.", "Each mass is that of one parabolic band with as many holes and the same conductivity or Seebeck coefficient.", "While one sign of carrier conducts, the coefficient depends on how the relaxation time changes with energy, and not on its length. The second set of values has scattering in proportion to the density of states, which in doped crystals missed measurements by more, nearly always falling short, and sometimes had the wrong sign.", "Doping only moves the Fermi level in the static crystal's bands, which is crude at 10²¹ per cm³. Phonon drag and polarons are left out, and whether the crystal can be so doped or so heated isn't calculated.", "The remaining notes are on the crystal's structure and ground state.", "The gap in r²SCAN is typically 20 to 30% too narrow, by our tests."], "caution": "Some of these results are doubtful; see the notes after them.", "structure": {"cell": {"a": 9.703, "b": 8.918, "c": 5.355, "beta": 109.58}, "sites": [["Sn", "4e", 0, 0.1085, 0.25], ["Si", "8f", 0.1982, 0.4163, 0.2387], ["O", "8f", 0.1195, 0.0689, 0.6461], ["O", "8f", 0.143, 0.4934, 0.462], ["O", "8f", 0.1474, 0.2452, 0.1973]], "relaxed_in": "r²SCAN", "starting_structure": "a calculated one from the Materials Project"}, "values": {"net_doping_per_cm3": [1e+18, 1e+19, 1e+20, 1e+21], "seebeck_coefficient_microvolt_per_K": {"300 K": [737, 539, 341, 149], "600 K": [803, 605, 406, 210], "900 K": [833, 634, 436, 237]}, "seebeck_coefficient_with_scattering_by_density_of_states_microvolt_per_K": {"300 K": [713, 514, 317, 127], "600 K": [782, 584, 386, 191], "900 K": [817, 618, 420, 223]}, "seebeck_coefficient_by_axis_microvolt_per_K": {"best conducting": {"300 K": [743, 545, 347, 154], "600 K": [806, 608, 410, 212], "900 K": [832, 633, 435, 235]}, "second": {"300 K": [712, 513, 315, 120], "600 K": [785, 587, 389, 196], "900 K": [837, 639, 441, 247]}, "third": {"300 K": [694, 495, 297, 101], "600 K": [770, 572, 374, 185], "900 K": [848, 651, 454, 266]}}, "conductivity_over_relaxation_time_1e18_per_ohm_m_s": {"300 K": [0.0063, 0.063, 0.63, 5.9], "600 K": [0.0053, 0.053, 0.53, 5.0], "900 K": [0.0045, 0.045, 0.45, 4.3]}, "conductivity_over_relaxation_time_by_axis_1e18_per_ohm_m_s": {"best conducting": {"300 K": [0.016, 0.16, 1.6, 15], "600 K": [0.014, 0.14, 1.4, 13], "900 K": [0.012, 0.12, 1.2, 11]}, "second": {"300 K": [0.0022, 0.022, 0.22, 1.8], "600 K": [0.0015, 0.015, 0.15, 1.4], "900 K": [0.0013, 0.013, 0.12, 1.2]}, "third": {"300 K": [0.00093, 0.0092, 0.09, 0.67], "600 K": [0.00055, 0.0055, 0.054, 0.46], "900 K": [0.00044, 0.0044, 0.044, 0.41]}}, "fermi_level_below_the_valence_band_top_eV": {"300 K": [-0.17, -0.11, -0.05, 0.03], "600 K": [-0.38, -0.26, -0.14, -0.01], "900 K": [-0.61, -0.43, -0.25, -0.06]}, "conductivity_mass_in_electron_masses": {"300 K": [4.4, 4.4, 4.5, 4.8], "600 K": [5.3, 5.3, 5.3, 5.6], "900 K": [6.3, 6.3, 6.3, 6.5]}, "seebeck_mass_in_electron_masses": {"300 K": [6.6, 6.6, 6.5, 6.0], "600 K": [5.5, 5.5, 5.5, 5.2], "900 K": [4.6, 4.6, 4.6, 4.4]}, "highest_power_factor_over_relaxation_time_1e10_W_per_m_K2_s": {"300 K": 13, "600 K": 22, "900 K": 24}, "doping_at_that_power_factor_per_cm3": {"300 K": 8e+20, "600 K": 1e+21, "900 K": 1e+21}, "seebeck_coefficient_at_that_power_factor_microvolt_per_K": {"300 K": 170, "600 K": 210, "900 K": 237}, "gap_of_these_bands_eV": 5.26}, "ground_state": {"method": "r²SCAN", "program": "dft", "energy_above_hull_meV_per_atom": 52, "magnetic_order": "none"}, "notes_on_the_results": {"notes": ["The bands are r²SCAN's, corrected by a fit to HSE06's own levels at 39 k-points. Near the edges the fit misses a point that is left out of it by about 2 meV, on average.", "The bands have a gap of 5.26 eV, against a gap of 4.12 eV in r²SCAN with spin–orbit coupling.", "Within 0.3 eV of their top, the valence bands have maxima at the zone-boundary point k = (1, 0, 0) (one valley). Here k is in the reciprocal axes of the conventional cell. Valleys with a barrier of under 15 meV between them count as one.", "The values without an axis are for grains of all orientations side by side. In so low a symmetry the axes are the conductivity's principal ones, which are found anew at each doping and temperature. It can conduct under 5% as well along the third as it does at best, so the coefficient there is of little use.", "The highest power factor is sought among the dopings of 10¹⁷ to 10²¹ per cm³ that give the coefficient the carriers' own sign, and leave the Fermi level within 0.5 eV of the gap. At 600 and 900 K it is still rising at one of those limits."]}, "run_times": {"this_property": ["r²SCAN+SOC single point with band energies, 6 runs (18 atoms, 45 k-points): from 9 s (bands at 3 k-points) to 25 s (bands at 68 k-points) on 16 vCPUs (AMD EPYC), summing to 1.8 min.", "Gaussian-process model of a hybrid's correction to the bands, 3 runs: 1 to 2 s each on 4 vCPUs (AMD EPYC), summing to 4 s.", "HSE06+SOC single point with band energies, 2 runs (18 atoms, 18 k-points, light settings): 76 s (bands at 13 k-points) and 91 s (bands at 18 k-points) on 16 vCPUs (AMD EPYC).", "BoltzTraP2, band interpolation and Boltzmann transport (18 atoms, 11 bands, 194 irreducible k-points): 6 s on 4 vCPUs (AMD EPYC).", "BoltzTraP2, band interpolation and search for valleys (18 atoms, 11 bands, 194 irreducible k-points): 3 s on 4 vCPUs (AMD EPYC).", "Together these used 74 vCPU-minutes."]}}